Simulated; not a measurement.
{"formula": "Ti2SeS3", "space_group": "R-3m", "property": "Bader charges", "method": {"name": "r²SCAN+rVV10, with Bader's analysis of the density", "program": "our DFT code", "known_error": "In our tests on over 100 crystals, our DFT code's and VASP's mean charges of an element differed by 0.01 e in the median, and by about 0.3 e at most, in perchlorates, where our DFT code's match a calculation with all the electrons."}, "notes": ["Sites are numbered by element in the order of the structure's list, and are given only where an element's atoms differ by 0.05 e or more.", "A Bader charge is not an oxidation state: in a salt it's usually smaller, and in an alloy it also counts how the atoms share the space.", "Our own script averages the atoms' charges, and gives any maximum of the density on a bond between two like atoms of a non-metal or metalloid to those atoms.", "Electrons between the atoms, as in an electride, count as an atom's unless the density has a maximum there."], "caution": "The crystal's structure or ground state is in some doubt; see the notes after the results.", "structure": {"cell": {"a": 6.878, "c": 18.139}, "sites": [["Ti", "3a", 0, 0, 0], ["Ti", "9e", 0.5, 0, 0], ["Se", "6c", 0, 0, 0.2459], ["S", "18h", 0.1662, 0.8338, 0.5902]], "relaxed_in": "r²SCAN+rVV10", "starting_structure": "a calculated one from the Alexandria database"}, "values": {"mean_charges_e": {"Ti": 1.82, "Se": -0.79, "S": -0.95}, "charges_of_unlike_sites_e": {"Ti1": 1.86, "Ti2": 1.81}, "mean_basin_volumes_Å3": {"Ti": 8.8, "Se": 28.7, "S": 25.8}}, "ground_state": {"method": "r²SCAN+rVV10", "program": "our DFT code", "energy_above_hull_meV_per_atom": 14, "magnetic_order": "none"}, "notes_on_the_results": {"notes": ["The remaining notes are on the crystal's structure and ground state.", "The ground state's bands, in r²SCAN+rVV10, touch or overlap only slightly, and that functional can close a real gap."]}, "run_times": {"this_property": ["Our DFT code, r²SCAN+rVV10 single point with Bader charges (12 atoms, 7×7×7 k-mesh): 12 s on 16 vCPUs (AMD EPYC)."]}}